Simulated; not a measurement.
{"material": "amorphous Al₈₀Y₂₀ oxide", "nominal_atomic_percent": {"Al": 32.0, "O": 60.0, "Y": 8.0}, "how_its_cells_were_made": "The learned potential PET-MAD-S 1.6 cooled 6 melts of about 100 atoms (starting temperature 3400 to 3900 K) at 75 to 85 K/ps, with its pressure corrected to DFT's, to 45% of their starting temperature, and then to 300 K in a few ps. VASP, in r²SCAN+rVV10 without spin, then relaxed each glass's atoms and volume at 0 K. Springs kept the hot anions from pairing. So fast a quench leaves more disorder than a real glass has, and the composition may really crystallise or unmix.", "cells": 6, "density": {"method": "The volume that VASP's r²SCAN+rVV10 gave after the learned potential's quench.", "known_error": "It was 4% from the measured density (root mean square) in 45 oxide glasses and dense films.", "g_per_cm3": 3.6}, "thermal_conductivity": {"method": "Calculated by the harmonic theory of Allen and Feldman, in r²SCAN+rVV10 without spin, by our plane-wave PAW DFT code. That relaxed each cell's atoms again at its volume, to 0.003 eV/Å, and found its force constants by perturbation theory, at 500 eV and Γ. They were interpolated to 4×4×4 wavevectors, with the long-ranged forces of the Born charges. A mode's diffusivity sums its couplings to the others by the heat flux, and we gave that sum's delta function a Gaussian's standard deviation of 1.4 meV, which is four spacings of the lower half of the modes. The modes have Bose–Einstein statistics, and the structure is frozen at every temperature. Anharmonicity, the long free paths of sound waves, any electrons' heat and a film's interfaces are left out.", "known_error": "It usually reads low, and it failed its check on films. For about 55 bulk oxide glasses at room temperature, it gave a median 0.8 of the measured value, and 0.65 to 1.1 for eight in ten. About a quarter of those were measured as diffusivities, which we multiplied by our own heat capacities. For 19 oxide and nitride films the median was 0.8 too, but that range was 0.5 to 1.6, and it predicted the changes between one laboratory's films no better than assuming none. In–Zn and In–Ga–Zn oxides read 0.45 to 0.75, and no oxide of Hf or Zr could be checked. Other temperatures are nearly unchecked, and the cold values can be much lower still, as Si₃N₄'s was at 100 K.", "numerical_tests": "In tests on three to fourteen oxide cells each, other k-points, a higher cutoff or HSE06 moved the value at 300 K by under 2%. Twice the atoms moved Al₂O₃'s by 2%, and SiO₂'s by −1 ± 8%. VASP's force constants, with our own sum, agreed within 3% in two cells.", "at_300_k_w_per_m_k": 1.21, "its_standard_error_over_the_cells": 0.03, "by_cell_at_300_k_w_per_m_k": {"1": 1.11, "2": 1.2, "3": 1.22, "4": 1.17, "5": 1.31, "6": 1.25}, "thermal_diffusivity_at_300_k_mm2_per_s": 0.508, "by_temperature_w_per_m_k": {"100 K": 0.498, "150 K": 0.76, "200 K": 0.958, "250 K": 1.1, "300 K": 1.21, "400 K": 1.35, "500 K": 1.43, "600 K": 1.48}}, "minimum_thermal_conductivity": {"method": "Cahill and Pohl's formula, for comparison, with the speeds of sound from Voigt's averages of VASP's r²SCAN+rVV10 elastic constants. For those a learned potential proposed how the ions follow a strain.", "known_error": "For about 75 oxides and nitrides, the value at 300 K was a median 1.0 times the measured one, and 0.7 to 1.6 for eight in ten. Such cells' Young's moduli average about a fifth under the measured ones, so the speeds are probably a tenth low.", "longitudinal_and_transverse_speeds_km_per_s": [6.8, 3.71], "at_300_k_w_per_m_k": 1.2, "at_high_temperature_w_per_m_k": 1.5}, "thermodynamics": {"method": "Our harmonic sums over the same r²SCAN+rVV10 modes of our DFT code, at constant volume.", "known_error": "They weren't checked against measurements. They leave out anharmonicity, expansion, the glass transition and the configurational entropy.", "heat_capacity_j_per_g_k": {"100 K": 0.214, "150 K": 0.358, "200 K": 0.482, "250 K": 0.583, "300 K": 0.661, "400 K": 0.769, "500 K": 0.833, "600 K": 0.873}, "vibrational_entropy_at_300_k_j_per_k_and_mole_of_atoms": 14.9, "zero_point_energy_mev_per_atom": 85.1}, "vibrations": {"method": "Our sums over the same harmonic r²SCAN+rVV10 modes and Allen–Feldman diffusivities of our DFT code, with the cells pooled. A participation ratio is 1 where all atoms share a mode's energy equally.", "known_error": "They weren't checked against measurements. In four cells of various glasses, VASP's wavenumbers agreed within about 5 cm⁻¹ (root mean square). So small a cell describes the lowest band poorly, and overstates a localised mode's participation ratio.", "columns": ["per cent of the modes", "their mean diffusivity in mm²/s", "per cent of the conductivity at 300 K", "their mean participation ratio at Γ", "per cent of the infrared intensity at Γ, by the Born charges of every cell"], "by_wavenumber_per_cm": {"0 to 100": [3.8, 0.969, 10.7, 0.22, 0.6], "100 to 200": [13.2, 0.626, 23.1, 0.35, 3.5], "200 to 300": [14.8, 0.565, 21.8, 0.49, 6.9], "300 to 400": [14.5, 0.519, 17.5, 0.49, 10.8], "400 to 500": [12.6, 0.456, 11.7, 0.45, 12.7], "500 to 600": [10.5, 0.358, 6.4, 0.38, 13.0], "600 to 700": [10.3, 0.293, 4.2, 0.33, 19.9], "700 to 800": [9.3, 0.249, 2.5, 0.26, 17.7], "800 to 900": [7.6, 0.254, 1.7, 0.2, 11.1], "900 to 1000": [3.2, 0.204, 0.5, 0.1, 3.7], "1000 to 1100": [0.1, 0.022, 0.0, 0.03, 0.1]}}, "dielectric_response": {"method": "Perturbation theory in r²SCAN+rVV10 by our DFT code, on a shifted 2×2×2 mesh, with the ions' part from the harmonic modes at Γ. One soft mode can dominate that part in a cell, so these are medians over every cell.", "known_error": "These weren't themselves checked against measurements. In 356 oxide cells both constants were a median 2% above those of a method in VASP, whose static constant erred by about 25% against measured oxides. That one was 1.6 to 1.8 times too high for five of nine films with much La or Zr, and only 0.4 to 0.6 of the four highest measured constants, those of Nb₂O₅, SrTa₂O₆, LaLuO₃ and a bismuth borate.", "electronic_dielectric_constant": 3.03, "static_dielectric_constant": 10.1, "mean_born_charges_e": {"Al": 2.73, "O": -1.93, "Y": 3.59}}, "run_times": ["r²SCAN+rVV10 relaxation, perturbation theory with a field and Allen–Feldman sums in our DFT code, 6 runs (100 atoms): 344 to 517 s each on 16 vCPUs (AMD EPYC)."]}